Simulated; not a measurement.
{"formula": "K4Na2AsP", "space_group": "P-6m2", "property": "spin–orbit splittings at the band edges", "method": {"name": "r²SCAN with spin–orbit coupling", "program": "dft", "known_error": "In our tests on 11 semiconductors with no atom heavier than tellurium, r²SCAN's split-off energies were typically 5% under the measured ones (in Carrier and Wei, arXiv:cond-mat/0403409), while its gaps are usually too narrow, and its spin splittings have had only one test against measurement (Sakano et al., arXiv:1205.3005)."}, "notes": ["The bands, and so the gap, were made self-consistent with spin–orbit coupling, with no atom moved."], "caution": "The crystal's structure or ground state is in some doubt; see the notes after the results.", "structure": {"cell": {"a": 5.241, "c": 10.325}, "sites": [["K", "2g", 0, 0, 0.3378], ["K", "2h", "1/3", "2/3", 0.1674], ["Na", "1e", "2/3", "1/3", 0], ["Na", "1f", "2/3", "1/3", 0.5], ["As", "1a", 0, 0, 0], ["P", "1d", "1/3", "2/3", 0.5]], "relaxed_in": "r²SCAN+rVV10", "starting_structure": "a calculated one from the Open Quantum Materials Database"}, "values": {"r²SCAN_gap_without_the_coupling_eV": 0.75, "r²SCAN_gap_with_the_coupling_eV": 0.69, "valence_top_at": "Γ", "conduction_bottom_at": "Γ", "valence_spin_splitting_meV": 0, "valence_spin_splitting_coefficient_α_eV_Å": "under 0.05", "conduction_spin_splitting_meV": 0, "conduction_spin_splitting_coefficient_α_eV_Å": "under 0.05"}, "ground_state": {"method": "r²SCAN+rVV10", "program": "dft", "energy_above_hull_meV_per_atom": 1, "magnetic_order": "none"}, "notes_on_the_results": {"notes": ["Without the coupling, neither edge is a threefold level that lies clear of the other bands, so no split-off energy is given.", "Spins at the valence edge: the band's two branches lie within 1 meV of each other. Near Γ they have no splitting that is linear in k, or one with a coefficient under 0.05 eV Å.", "Spins at the conduction edge: the band's two branches lie within 1 meV of each other. Near Γ they have no splitting that is linear in k, or one with a coefficient under 0.05 eV Å.", "The remaining notes are on the crystal's structure and ground state.", "At its size, the gap in r²SCAN+rVV10 is typically 20 to 40% too narrow, by our tests, and can be under half the real one."]}, "run_times": {"this_property": ["r²SCAN single point, 2 runs (8 atoms): 7 s (75 k-points) and 13 s (196 k-points) on 4 vCPUs (Intel Xeon).", "r²SCAN single point with band energies, 2 runs (8 atoms, 108 k-points): 7 s (bands at 3 k-points) and 13 s (bands at 64 k-points) on 4 vCPUs (AMD EPYC).", "r²SCAN+SOC single point with band energies (8 atoms, 75 k-points, with a search for the band edges over many further k-points): 10 s on 16 vCPUs (AMD EPYC).", "Together these used 5.3 vCPU-minutes."]}}